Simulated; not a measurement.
{"formula": "NaSm3GeS7", "space_group": "P6_3", "property": "band gap", "method": {"name": "HSE06, without phonons or spin–orbit coupling", "program": "our DFT code", "known_error": "In our tests on six semiconductors with 4f electrons in the core, HSE06's gap was narrower than the measured one, mostly an edge of absorption, by 0.35 eV on average and by up to 0.6."}, "notes": ["HSE06's band edges were sought on its k-mesh, at points where the ground state's bands lie at or near their edges, and where its own levels pointed to a narrower gap. So a place that symmetry doesn't fix is usually taken from those bands, and is only rough.", "Real 4f levels can lie within the gap, and absorb light below it.", "Coordinates of k are in the reciprocal axes of the conventional cell.", "The remaining notes are on the crystal's structure and ground state.", "Sm is calculated as trivalent, with its 4f electrons held in the core, so their moment and levels are left out. Its PAW file is pslibrary's, regenerated with an added f projector that was set by agreement with VASP.", "Sm's empty 4f level may really lie below the conduction band, and narrow the gap."], "structure": {"cell": {"a": 10.135, "c": 5.831}, "sites": [["Na", "2a", 0, 0, 0], ["Sm", "6c", 0.1298, 0.361, 0.2769], ["Ge", "2b", "1/3", "2/3", 0.8605], ["S", "2b", "1/3", "2/3", 0.4856], ["S", "6c", 0.0951, 0.2595, 0.7474], ["S", "6c", 0.1046, 0.5849, 0.017]], "relaxed_in": "r²SCAN", "starting_structure": "a calculated one from the Materials Project"}, "values": {"band_gap_eV": 3.01, "gap_type": "indirect", "valence_top_at": "near k = (0, 0, 0.05)", "conduction_bottom_at": "K", "least_direct_gap_eV": 3.22, "least_direct_gap_at": "near k = (0.33, 0.17, 0)"}, "ground_state": {"method": "r²SCAN", "program": "our DFT code", "energy_above_hull_meV_per_atom": 18, "band_gap_eV": 2.45, "magnetic_order_without_4f_moments": "none"}, "run_times": {"this_property": ["Our DFT code, HSE06 single point with band energies (24 atoms, 36 k-points, bands at 6 k-points): 7.0 min on 16 vCPUs (AMD EPYC)."]}}